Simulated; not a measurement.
{"formula": "CsRb2VSe4", "space_group": "I-42m", "property": "relaxed structure and formation energy", "method": {"name": "r²SCAN+rVV10", "program": "dft"}, "notes": ["A learned potential took the relaxation's first steps, and DFT finished it. No distortion of lower symmetry was looked for, except any that an order of spins or orbitals brings, so the crystal may be unstable against one.", "The hull is built from a list of measured and predicted phases of these elements, in the same method. Most of those were relaxed by a learned potential and then loosely by DFT, which in a few left the potential's cell as it was.", "In our tests the cohesive energies of 22 transition metals missed by 0.4 eV per atom on average, and a compound carries its elements' errors in proportion.", "The formation energy is relative to bcc Cs, bcc Rb, bcc V and trigonal Se.", "Our list of phases has no other structure of this formula, so none was compared.", "The gap in r²SCAN+rVV10 is typically 20 to 30% too narrow, by our tests."], "values": {"formation_energy_eV_per_atom": -1.221, "energy_above_hull_meV_per_atom": 72, "cohesive_energy_eV_per_atom": 3.49, "band_gap_eV": 1.45, "gap_is_direct": true, "least_direct_gap_eV": 1.45, "density_g_per_cm3": 3.95, "volume_Å3_per_atom": 35.26, "magnetic_order": "none", "dimensions_of_bonding": 3, "is_polar": false, "nearest_neighbours_Å": {"V–Se": 2.29, "Rb–Se": 3.33, "Cs–Se": 3.47}, "neighbours": {"Cs": "8 Se (4 at 3.47 and 4 at 4.11 Å) and 4 Rb at 4.07 Å [distorted CsSe₈ triangular dodecahedron]", "Rb": "8 Se (4 at 3.33 and 4 at 4.23 Å), 2 Cs at 4.07 Å, 2 V at 4.07 Å and 2 Rb at 4.25 Å", "V": "4 Se at 2.29 Å [VSe₄ tetrahedron]", "Se": "1 V at 2.29 Å, 4 Rb (2 at 3.33 and 2 at 4.23 Å) and 2 Cs at 3.47 and 4.11 Å"}, "lowest_mixture_of_other_formulas": [{"formula": "Rb3VSe4", "space_group": "Pnma", "share_of_atoms": 0.667, "formation_energy_eV_per_atom": -1.274, "structure_is_from": "Alexandria"}, {"formula": "Cs3VSe4", "space_group": "Pnma", "share_of_atoms": 0.333, "formation_energy_eV_per_atom": -1.328, "structure_is_from": "Alexandria"}], "energy_above_that_mixture_meV_per_atom": 72}, "structure": {"cell": {"a": 8.146, "c": 8.502}, "sites": [["Cs", "2a", 0, 0, 0], ["Rb", "4c", 0, 0.5, 0], ["V", "2b", 0, 0, 0.5], ["Se", "8i", 0.1621, 0.1621, 0.3446]], "relaxed_in": "r²SCAN+rVV10", "before_relaxation": {"source": "a calculated one from the Open Quantum Materials Database", "space_group": "I-42m", "cell": {"a": 8.315, "c": 8.603}, "sites": [["Cs", "2a", 0, 0, 0], ["Rb", "4c", 0, 0.5, 0], ["V", "2b", 0, 0, 0.5], ["Se", "8i", 0.1598, 0.1598, 0.3457]]}}, "notes_on_the_results": {"notes": ["No moments survive from a start with parallel spins.", "The band gap is direct, at the zone-boundary point k = (0, 0, 1). Here k is in the reciprocal axes of the conventional cell."], "on_the_method": {"known_error": "On compounds with a large volume per atom in our tests, it missed measured formation enthalpies by 0.06 eV per atom and volumes by 1.7% on average. Its competing phases and elements may have used any of our builds. Put on one zero, their energies agreed within 0.13 meV per atom in nine of ten, but about one magnetic run in fifty ended in another state."}}, "run_times": {"relaxation_and_ground_state": ["The learned potential PET-OMat, first guess at the structure, which DFT may not use (8 atoms): 10 s on 4 vCPUs (AMD EPYC).", "r²SCAN+rVV10 single point (8 atoms, 32 k-points, spin-polarised): 35 s on 4 vCPUs (Intel Xeon).", "r²SCAN+rVV10 relaxation (8 atoms, 32 k-points, 7 steps): 29 s on 4 vCPUs (Intel Xeon).", "r²SCAN+rVV10 relaxation (8 atoms, 192 k-points, 2 steps): 11 s on 16 vCPUs (Intel Xeon).", "r²SCAN+rVV10 single point with band energies, 2 runs (8 atoms, 32 k-points): 13 s (bands at 3 k-points) and 27 s (bands at 37 k-points) on 4 vCPUs (Intel Xeon).", "Together these used 11 vCPU-minutes."]}}